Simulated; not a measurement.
{"formula": "BaVO2(AsO4)", "space_group": "P2_1/c", "property": "band gap", "method": {"name": "HSE06, without phonons or spin–orbit coupling, but for the values that name the coupling", "program": "dft"}, "notes": ["HSE06's band edges were sought on its k-mesh, at points where the ground state's bands lie at or near their edges, and where its own levels pointed to a narrower gap. So a place that symmetry doesn't fix is usually taken from those bands, and is only rough.", "Coordinates of k are in the reciprocal axes of the conventional cell."], "values": {"band_gap_eV": 4.28, "gap_type": "indirect, but nearly direct", "valence_top_at": "zone-boundary point k = (0.5, 0.5, −0.5)", "conduction_bottom_at": "zone-boundary point k = (0.5, 0, 0)", "least_direct_gap_eV": 4.31, "least_direct_gap_at": "near k = (0.5, 0.44, 0)", "band_gap_with_spin_orbit_eV": 4.28}, "structure": {"cell": {"a": 5.743, "b": 10.223, "c": 8.913, "beta": 90.78}, "sites": [["Ba", "4e", 0.1443, 0.1947, 0.0869], ["V", "4e", 0.3465, 0.5908, 0.0862], ["As", "4e", 0.3461, 0.6148, 0.7198], ["O", "4e", 0.1037, 0.6381, 0.1602], ["O", "4e", 0.1063, 0.5786, 0.6229], ["O", "4e", 0.2857, 0.6761, 0.8941], ["O", "4e", 0.3092, 0.0621, 0.5225], ["O", "4e", 0.4759, 0.2273, 0.8586], ["O", "4e", 0.4876, 0.0326, 0.2345]], "relaxed_in": "r²SCAN", "starting_structure": "a calculated one from the Materials Project"}, "ground_state": {"method": "r²SCAN", "program": "dft", "energy_above_hull_meV_per_atom": 0, "band_gap_eV": 3.03, "magnetic_order": "none"}, "notes_on_the_results": {"notes": ["Spin–orbit coupling doesn't change the gap in r²SCAN on this structure, and so is taken not to change HSE06's."], "on_the_method": {"known_error": "In our tests on 35 oxides of early transition metals to which it gave over 4 eV, HSE06's gap was always wider than the measured one, mostly an edge of absorption, by 1.0 eV on average."}}, "run_times": {"this_property": ["HSE06 single point with band energies (36 atoms, 12 k-points, bands at 7 k-points): 51 s on 16 vCPUs (AMD EPYC).", "r²SCAN+SOC single point with band energies (36 atoms, 24 k-points, with a search for the band edges over many further k-points): 36 s on 16 vCPUs (AMD EPYC).", "Together these used 23 vCPU-minutes.", "Of these, the runs added for a study of the band edges with spin–orbit coupling (methods run: r²SCAN+SOC) used 9.6 vCPU-minutes.", "A calculation may also rest on runs that weren't added for it."]}}